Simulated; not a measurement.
{"material": "HfSi on GaSb(110)", "family": "semiconductors under one contact", "design": {"semiconductor": "GaSb", "face": "(110)", "contact": "HfSi"}, "name": "HfSi on GaSb(110)", "semiconductor": "GaSb", "semiconductor_face": "(110)", "contact": "HfSi", "contact_structure": "FeB type", "contact_space_group": "Pnma", "spin": "none, so any magnetic order is left out", "terminating_element": null, "segregated_element": null, "method": "Periodic cells of alternating semiconductor and contact, each with two interfaces and its own orientation of the contact, which takes the strain. The learned potential PET-MAD chose each cell's endings and arrangement. Our DFT code then relaxed all but the semiconductor's middle in r²SCAN (PAW, 480 eV). A barrier joins r²SCAN's Fermi level to the bulk's HSE06 band edges through the electrostatic potential in that middle, with spin–orbit coupling in the valence edge. It and the interface energy are means of the cell's two interfaces. The interface energy is against the bulk semiconductor and the strained contact, whose strain energy is the learned potential's, at the chemical potentials given, which are in the middle of any range that is left free, and against the pure element for any added atoms. That with no reservoir has each cell at the potentials that favour it least, of those that the two crystals allow. A relaxation has settled once its forces are under 0.12 eV/Å and the next step promises under 0.03 eV, or once they are under 0.35 eV/Å and two steps have gained under 0.03 eV.", "check_against_measurements": {"summary": "The calculated electron barriers were compared with 84 published values, for cleanly laid metals and a few silicides on 16 semiconductors, and their difference between two semiconductors under one contact was 0.42 eV off (root mean square), or 0.38 eV without two partly finished cases. Diamond, SiC, GaN and ZnO were then set aside, as their barriers had been 0.6 to 1.2 eV off in separate checks of changing the contact, and on the other eleven it was 0.30 eV off, against 0.58 eV for predicting none, with barriers that were 0.16 eV too low on average, and nearly 0.4 eV on ZnS, ZnTe and CdTe. The difference between two contacts on one III–V crystal was worse than predicting none, and so was that between two nitrides or other such compounds on Si or Ge. On Ge, counting a later comparison, six of the seven contacts that were calculated under 0.35 eV measure 0.49 to 0.60. The ordered alloys, InAs, GaSb, AlSb, AlP, BP, BAs, BeTe, CdSe, the polar faces of CdS, compound contacts on any of these but Si and Ge, hole barriers, interface energies and the effect of changing the face are unchecked.", "properties": {"electron barrier": {"bar": "missed, with an error in a change of 0.42 eV, against a bar of 0.40 and 1.50 for predicting no change, once two partly finished cases are counted", "least_change_taken_as_resolved": "0.45 eV"}}, "failed": {"a barrier's change between two contacts on one III–V crystal": "an error in a change of 0.22 eV, against a bar of 0.40 and 0.17 for predicting no change", "a barrier's change between two nitrides or other such compounds on Si or Ge": "an error in a change of 0.36 eV, against a bar of 0.40 and 0.26 for predicting no change"}}, "notes": ["every interface is clean and at 0 K; the search lets the outer 3 to 4 Å of each crystal mix, which for a reactive metal can take up most or all of the contact, as that may be only 11 Å thick", "the search is short and can miss the lowest arrangement, and the barriers have no image lowering or band bending", "the k-mesh is shifted to leave out the zone's centre, so states at a band's very edge aren't sampled; a negative barrier means that the Fermi level lies in the band, and its size is rough", "VASP supplied the band edges' small steps from the k-mesh to the true extrema, and the spin–orbit shift"], "electron_barrier_eV": 0.31, "hole_barrier_eV": 0.22, "hse06_band_gap_eV": 0.54, "interface_energy_J_per_m2": 1.07, "interface_energy_with_no_reservoir_J_per_m2": 1.64, "values_are": "means over the cells", "cells_without_a_result": 0, "barrier_standard_error_eV": 0.1, "barrier_standard_error_is": "from the 0.14 eV by which such a contact's cells usually scatter", "chemical_potentials_against_the_elements_eV": {"Ga": -0.23, "Sb": -0.23, "Hf": -0.86, "Si": -0.86}, "cells": [{"contact_face": "(100)", "contact_strains_percent": [1.6, -0.5], "area_angstrom2": 79.8, "formula": "Ga41Hf32Sb41Si24", "electron_barrier_eV": 0.34, "hole_barrier_eV": 0.2, "interface_energy_J_per_m2": 1.06, "k_mesh": [4, 4, 1], "largest_force_eV_per_angstrom": 0.099, "relaxation_settled": true, "thickest_mixed_layer_angstrom": 0.0, "contact_atoms": 56, "contact_atoms_over_3.6_angstrom_from_the_semiconductors": 40, "structure_from_the_learned_potential": {"lattice_angstrom": [[4.336, 6.132, 0.0], [-8.672, 6.132, 0.0], [-4.365, 2.305, 41.519]], "species": ["Si", "Si", "Si", "Si", "Si", "Si", "Si", "Si", "Hf", "Hf", "Hf", "Hf", "Hf", "Hf", "Hf", "Hf", "Ga", "Ga", "Ga", "Sb", "Ga", "Sb", "Sb", "Sb", "Sb", "Ga", "Sb", "Sb", "Ga", "Ga", "Ga", "Sb", "Sb", "Ga", "Ga", "Sb", "Sb", "Ga", "Sb", "Ga", "Ga", "Sb", "Sb", "Sb", "Sb", "Ga", "Ga", "Ga", "Sb", "Sb", "Sb", "Ga", "Ga", "Ga", "Sb", "Sb", "Sb", "Ga", "Ga", "Ga", "Sb", "Sb", "Sb", "Ga", "Ga", "Ga", "Sb", "Sb", "Sb", "Ga", "Ga", "Ga", "Sb", "Sb", "Sb", "Ga", "Ga", "Ga", "Sb", "Ga", "Ga", "Sb", "Sb", "Ga", "Ga", "Ga", "Sb", "Sb", "Ga", "Sb", "Sb", "Sb", "Sb", "Ga", "Sb", "Ga", "Ga", "Ga", "Hf", "Hf", "Hf", "Hf", "Hf", "Hf", "Hf", "Hf", "Si", "Si", "Si", "Si", "Si", "Si", "Si", "Si", "Hf", "Hf", "Hf", "Hf", "Hf", "Hf", "Hf", "Hf", "Si", "Si", "Si", "Si", "Si", "Si", "Si", "Si", "Hf", "Hf", "Hf", "Hf", "Hf", "Hf", "Hf", "Hf"], "cartesian_positions_angstrom": [[-7.413, 5.87, -18.683], [-5.237, 8.945, -18.671], [-3.054, 2.795, -18.648], [-0.891, 5.849, -18.637], [-1.004, 8.214, -18.117], [3.342, 5.186, -18.116], [-3.181, 5.15, -18.092], [1.173, 2.132, -18.086], [-5.29, 6.65, -17.242], [-3.079, 9.702, -17.223], [1.273, 6.665, -17.188], [-0.939, 3.598, -17.133], [-2.133, 6.697, -16.232], [0.093, 0.57, -16.236], [-4.284, 3.589, -16.222], [2.291, 3.701, -16.208], [-6.391, 5.268, -15.194], [-4.355, 8.147, -15.189], [-2.227, 2.077, -14.911], [0.084, 5.481, -14.783], [-1.894, 8.838, -14.403], [0.537, 2.589, -14.235], [-3.896, 5.532, -14.188], [-4.413, 10.691, -14.074], [2.171, 7.652, -12.142], [0.008, 6.175, -12.026], [-2.05, 7.874, -11.891], [-6.566, 7.657, -11.89], [-4.366, 12.209, -11.743], [-4.265, 6.413, -11.713], [-2.152, 3.029, -9.892], [-0.01, 4.591, -9.862], [-4.262, 4.647, -9.745], [2.106, 3.008, -9.724], [-2.11, 9.302, -9.688], [-4.384, 10.652, -9.655], [2.157, 7.683, -7.644], [0.009, 6.106, -7.634], [-2.132, 7.68, -7.588], [-4.307, 6.159, -7.566], [4.309, 6.137, -7.564], [-6.519, 7.64, -7.558], [-4.336, 4.599, -5.42], [-4.336, 10.731, -5.42], [0.0, 4.599, -5.42], [-2.168, 9.198, -5.42], [-6.504, 9.198, -5.42], [-2.168, 3.066, -5.42], [-2.168, 7.665, -3.252], [-6.504, 7.665, -3.252], [-2.168, 1.533, -3.252], [-4.336, 6.132, -3.252], [-4.336, 12.264, -3.252], [0.0, 6.132, -3.252], [-4.336, 4.599, -1.084], [-4.336, 10.731, -1.084], [0.0, 4.599, -1.084], [-2.168, 9.198, -1.084], [-6.504, 9.198, -1.084], [-2.168, 3.066, -1.084], [-2.168, 7.665, 1.084], [-6.504, 7.665, 1.084], [-2.168, 1.533, 1.084], [-4.336, 6.132, 1.084], [4.336, 6.132, 1.084], [0.0, 6.132, 1.084], [-4.336, 4.599, 3.252], [-4.336, 10.731, 3.252], [0.0, 4.599, 3.252], [-2.168, 9.198, 3.252], [-6.504, 9.198, 3.252], [-2.168, 3.066, 3.252], [-2.168, 7.665, 5.42], [-6.504, 7.665, 5.42], [-2.168, 1.533, 5.42], [-4.336, 6.132, 5.42], [4.336, 6.132, 5.42], [0.0, 6.132, 5.42], [-0.044, 4.51, 7.495], [-6.453, 9.273, 7.53], [-2.245, 3.036, 7.576], [-4.274, 10.757, 7.594], [-4.365, 4.606, 7.658], [-2.153, 9.143, 7.681], [-0.037, 6.081, 9.562], [0.057, 0.268, 9.561], [2.094, 7.658, 9.722], [-6.399, 7.854, 9.739], [-4.338, 6.167, 9.835], [-2.173, 7.644, 9.954], [-0.069, 4.535, 11.869], [-3.911, 11.666, 12.043], [0.536, 8.684, 12.088], [-6.179, 8.781, 12.269], [-4.199, 5.456, 12.594], [-2.189, 8.164, 12.734], [0.036, 1.996, 13.027], [2.288, 5.186, 13.04], [-2.007, 3.65, 14.028], [-4.229, 9.667, 14.06], [-6.417, 6.637, 14.067], [0.143, 6.638, 14.066], [-0.99, 9.754, 14.961], [-3.118, 6.704, 15.019], [1.19, 3.582, 15.069], [3.321, 6.672, 15.07], [-3.096, 11.202, 15.926], [1.262, 8.185, 15.924], [-5.256, 8.129, 15.945], [-0.91, 5.102, 15.946], [-3.206, 4.419, 16.461], [-1.01, 7.498, 16.481], [-5.356, 10.51, 16.511], [-7.528, 7.45, 16.517], [1.208, 5.901, 17.432], [-3.126, 8.956, 17.426], [-0.965, 2.833, 17.434], [-5.306, 5.878, 17.424], [0.124, 8.973, 18.452], [-4.22, 12.017, 18.468], [-2.052, 5.902, 18.449], [-6.39, 8.951, 18.472], [2.228, 7.472, 19.39], [-2.108, 10.535, 19.39], [0.059, 4.404, 19.387], [-4.276, 7.468, 19.384], [-2.007, 8.17, 19.967], [2.321, 5.096, 19.963], [-4.177, 5.108, 19.964], [0.152, 2.031, 19.967], [0.099, 6.676, 20.88], [-4.235, 9.735, 20.896], [-2.07, 3.619, 20.886], [-6.403, 6.674, 20.898], [-0.979, 9.76, 21.925], [3.343, 6.666, 21.922], [-3.159, 6.686, 21.931], [1.177, 3.603, 21.924]]}, "structure_relaxed_in_r2scan": {"lattice_angstrom": [[4.336, 6.132, 0.0], [-8.672, 6.132, 0.0], [-4.368, 2.315, 41.478]], "species": ["Si", "Si", "Si", "Si", "Si", "Si", "Si", "Si", "Hf", "Hf", "Hf", "Hf", "Hf", "Hf", "Hf", "Hf", "Ga", "Ga", "Ga", "Sb", "Ga", "Sb", "Sb", "Sb", "Sb", "Ga", "Sb", "Sb", "Ga", "Ga", "Ga", "Sb", "Sb", "Ga", "Ga", "Sb", "Sb", "Ga", "Sb", "Ga", "Ga", "Sb", "Sb", "Sb", "Sb", "Ga", "Ga", "Ga", "Sb", "Sb", "Sb", "Ga", "Ga", "Ga", "Sb", "Sb", "Sb", "Ga", "Ga", "Ga", "Sb", "Sb", "Sb", "Ga", "Ga", "Ga", "Sb", "Sb", "Sb", "Ga", "Ga", "Ga", "Sb", "Sb", "Sb", "Ga", "Ga", "Ga", "Sb", "Ga", "Ga", "Sb", "Sb", "Ga", "Ga", "Ga", "Sb", "Sb", "Ga", "Sb", "Sb", "Sb", "Sb", "Ga", "Sb", "Ga", "Ga", "Ga", "Hf", "Hf", "Hf", "Hf", "Hf", "Hf", "Hf", "Hf", "Si", "Si", "Si", "Si", "Si", "Si", "Si", "Si", "Hf", "Hf", "Hf", "Hf", "Hf", "Hf", "Hf", "Hf", "Si", "Si", "Si", "Si", "Si", "Si", "Si", "Si", "Hf", "Hf", "Hf", "Hf", "Hf", "Hf", "Hf", "Hf"], "cartesian_positions_angstrom": [[-7.403, 5.85, -18.698], [-5.233, 8.934, -18.679], [-3.041, 2.772, -18.666], [-0.877, 5.833, -18.644], [-0.992, 8.204, -18.118], [3.342, 5.178, -18.106], [-3.18, 5.139, -18.088], [1.176, 2.119, -18.095], [-5.294, 6.629, -17.225], [-3.07, 9.684, -17.209], [1.268, 6.657, -17.19], [-0.97, 3.593, -17.12], [-2.136, 6.698, -16.258], [0.115, 0.562, -16.262], [-4.26, 3.563, -16.224], [2.289, 3.682, -16.233], [-6.412, 5.219, -15.17], [-4.338, 8.153, -15.166], [-2.171, 2.049, -14.952], [0.072, 5.454, -14.796], [-1.872, 8.792, -14.41], [0.53, 2.594, -14.259], [-3.956, 5.594, -14.193], [-4.452, 10.689, -14.084], [2.179, 7.677, -12.18], [0.011, 6.196, -12.03], [-2.057, 7.876, -11.876], [-6.574, 7.672, -11.837], [-4.367, 12.229, -11.714], [-4.273, 6.428, -11.684], [-2.15, 3.03, -9.893], [-0.016, 4.61, -9.858], [-4.254, 4.649, -9.734], [2.087, 3.022, -9.695], [-2.1, 9.301, -9.679], [-4.386, 10.643, -9.651], [2.163, 7.68, -7.649], [0.003, 6.112, -7.634], [-2.131, 7.689, -7.58], [-4.3, 6.158, -7.566], [4.309, 6.132, -7.565], [-6.518, 7.639, -7.55], [-4.336, 4.599, -5.42], [-4.336, 10.731, -5.42], [0.0, 4.599, -5.42], [-2.168, 9.198, -5.42], [-6.504, 9.198, -5.42], [-2.168, 3.066, -5.42], [-2.168, 7.665, -3.252], [-6.504, 7.665, -3.252], [-2.168, 1.533, -3.252], [-4.336, 6.132, -3.252], [-4.336, 12.264, -3.252], [0.0, 6.132, -3.252], [-4.336, 4.599, -1.084], [-4.336, 10.731, -1.084], [0.0, 4.599, -1.084], [-2.168, 9.198, -1.084], [-6.504, 9.198, -1.084], [-2.168, 3.066, -1.084], [-2.168, 7.665, 1.084], [-6.504, 7.665, 1.084], [-2.168, 1.533, 1.084], [-4.336, 6.132, 1.084], [4.336, 6.132, 1.084], [0.0, 6.132, 1.084], [-4.336, 4.599, 3.252], [-4.336, 10.731, 3.252], [0.0, 4.599, 3.252], [-2.168, 9.198, 3.252], [-6.504, 9.198, 3.252], [-2.168, 3.066, 3.252], [-2.168, 7.665, 5.42], [-6.504, 7.665, 5.42], [-2.168, 1.533, 5.42], [-4.336, 6.132, 5.42], [4.336, 6.132, 5.42], [0.0, 6.132, 5.42], [-0.048, 4.514, 7.503], [-6.447, 9.281, 7.511], [-2.261, 3.054, 7.554], [-4.271, 10.768, 7.584], [-4.372, 4.62, 7.656], [-2.159, 9.146, 7.678], [-0.043, 6.109, 9.56], [0.051, 0.287, 9.542], [2.079, 7.686, 9.686], [-6.411, 7.876, 9.711], [-4.346, 6.199, 9.826], [-2.183, 7.678, 9.984], [-0.104, 4.543, 11.927], [-3.953, 11.716, 12.047], [0.517, 8.719, 12.13], [-6.159, 8.75, 12.257], [-4.219, 5.468, 12.603], [-2.153, 8.139, 12.771], [0.065, 1.997, 13.019], [2.294, 5.138, 13.03], [-2.009, 3.657, 14.059], [-4.223, 9.662, 14.088], [-6.427, 6.652, 14.097], [0.162, 6.654, 14.095], [-0.99, 9.736, 14.955], [-3.102, 6.671, 15.025], [1.208, 3.572, 15.073], [3.339, 6.647, 15.062], [-3.081, 11.193, 15.934], [1.294, 8.169, 15.922], [-5.245, 8.12, 15.96], [-0.903, 5.107, 15.949], [-3.213, 4.412, 16.492], [-1.008, 7.494, 16.507], [-5.344, 10.506, 16.538], [-7.533, 7.442, 16.542], [1.213, 5.912, 17.428], [-3.127, 8.956, 17.423], [-0.971, 2.838, 17.431], [-5.304, 5.878, 17.417], [0.125, 8.973, 18.462], [-4.233, 12.018, 18.482], [-2.056, 5.899, 18.448], [-6.397, 8.961, 18.48], [2.229, 7.473, 19.368], [-2.116, 10.541, 19.372], [0.057, 4.41, 19.358], [-4.287, 7.473, 19.36], [-1.99, 8.158, 19.956], [2.335, 5.082, 19.967], [-4.154, 5.093, 19.971], [0.17, 2.02, 19.965], [0.11, 6.667, 20.843], [-4.224, 9.724, 20.871], [-2.051, 3.608, 20.854], [-6.389, 6.666, 20.882], [-0.971, 9.738, 21.905], [3.358, 6.662, 21.893], [-3.141, 6.684, 21.91], [1.182, 3.592, 21.897]]}}, {"contact_face": "(110)", "contact_strains_percent": [1.6, -4.1], "area_angstrom2": 79.8, "formula": "Ga40Hf36Sb41Si31", "electron_barrier_eV": 0.29, "hole_barrier_eV": 0.25, "interface_energy_J_per_m2": 1.07, "rough_electron_barriers_at_the_semiconductors_upper_and_lower_faces_from_the_field_in_its_middle_eV": [0.2, 0.38], "k_mesh": [4, 4, 1], "largest_force_eV_per_angstrom": 0.101, "relaxation_settled": true, "thickest_mixed_layer_angstrom": 1.1, "contact_atoms": 67, "contact_atoms_over_3.6_angstrom_from_the_semiconductors": 41, "structure_from_the_learned_potential": {"lattice_angstrom": [[4.336, 6.132, 0.0], [-8.672, 6.132, 0.0], [-1.745, 3.418, 42.966]], "species": ["Si", "Si", "Si", "Si", "Hf", "Hf", "Hf", "Hf", "Si", "Ga", "Si", "Si", "Hf", "Hf", "Hf", "Hf", "Ga", "Sb", "Ga", "Sb", "Ga", "Sb", "Sb", "Ga", "Sb", "Ga", "Sb", "Ga", "Sb", "Ga", "Sb", "Ga", "Ga", "Sb", "Ga", "Sb", "Sb", "Ga", "Sb", "Sb", "Sb", "Ga", "Ga", "Ga", "Sb", "Sb", "Sb", "Ga", "Ga", "Ga", "Sb", "Sb", "Sb", "Ga", "Ga", "Ga", "Sb", "Sb", "Sb", "Ga", "Ga", "Ga", "Sb", "Sb", "Sb", "Ga", "Ga", "Ga", "Sb", "Sb", "Sb", "Ga", "Ga", "Ga", "Ga", "Ga", "Sb", "Ga", "Sb", "Sb", "Sb", "Sb", "Ga", "Sb", "Ga", "Ga", "Ga", "Ga", "Sb", "Ga", "Sb", "Sb", "Sb", "Sb", "Sb", "Ga", "Hf", "Hf", "Hf", "Hf", "Si", "Si", "Si", "Si", "Hf", "Hf", "Hf", "Hf", "Si", "Si", "Si", "Si", "Hf", "Hf", "Hf", "Hf", "Si", "Si", "Si", "Si", "Hf", "Hf", "Hf", "Hf", "Si", "Si", "Si", "Si", "Hf", "Hf", "Hf", "Hf", "Si", "Si", "Si", "Si", "Hf", "Hf", "Hf", "Hf", "Si", "Si", "Si", "Si", "Hf", "Hf", "Hf", "Hf"], "cartesian_positions_angstrom": [[1.334, 3.454, -17.369], [-3.035, 6.512, -17.325], [-7.067, 5.364, -17.117], [-2.763, 2.294, -17.1], [-4.538, 4.489, -16.694], [-0.162, 1.414, -16.678], [-2.969, 9.044, -16.215], [1.433, 5.968, -16.167], [-4.712, 11.107, -15.85], [-0.388, 8.162, -15.524], [-0.008, 3.918, -15.406], [-4.417, 7.012, -15.353], [-6.143, 9.085, -14.912], [-1.821, 5.99, -14.91], [-2.226, 2.915, -14.549], [-6.78, 6.0, -14.525], [3.352, 6.546, -14.141], [-4.289, 4.606, -13.704], [0.509, 6.705, -13.354], [-3.6, 9.68, -13.383], [-0.126, 4.232, -12.921], [-6.483, 7.881, -12.127], [-2.037, 7.7, -12.051], [-8.501, 6.11, -11.911], [-1.973, 1.764, -11.844], [-4.303, 6.384, -11.654], [-0.015, 4.749, -10.006], [2.082, 3.16, -9.779], [-4.309, 10.702, -9.768], [-2.122, 9.159, -9.752], [-4.333, 4.619, -9.686], [-2.096, 3.194, -9.581], [0.008, 6.087, -7.654], [-6.51, 7.699, -7.627], [-4.317, 12.263, -7.597], [-2.152, 7.644, -7.58], [2.171, 7.641, -7.561], [-4.352, 6.164, -7.551], [-4.336, 4.599, -5.42], [-4.336, 10.731, -5.42], [0.0, 4.599, -5.42], [-2.168, 9.198, -5.42], [-6.504, 9.198, -5.42], [-2.168, 3.066, -5.42], [-2.168, 7.665, -3.252], [-6.504, 7.665, -3.252], [-2.168, 1.533, -3.252], [-4.336, 6.132, -3.252], [-4.336, 12.264, -3.252], [0.0, 6.132, -3.252], [-4.336, 4.599, -1.084], [-4.336, 10.731, -1.084], [0.0, 4.599, -1.084], [-2.168, 9.198, -1.084], [-6.504, 9.198, -1.084], [-2.168, 3.066, -1.084], [-2.168, 7.665, 1.084], [-6.504, 7.665, 1.084], [-2.168, 1.533, 1.084], [-4.336, 6.132, 1.084], [4.336, 6.132, 1.084], [0.0, 6.132, 1.084], [-4.336, 4.599, 3.252], [-4.336, 10.731, 3.252], [0.0, 4.599, 3.252], [-2.168, 9.198, 3.252], [-6.504, 9.198, 3.252], [-2.168, 3.066, 3.252], [-2.168, 7.665, 5.42], [-6.504, 7.665, 5.42], [-2.168, 1.533, 5.42], [-4.336, 6.132, 5.42], [4.336, 6.132, 5.42], [0.0, 6.132, 5.42], [-2.156, 3.102, 7.538], [2.129, 3.081, 7.544], [-4.354, 10.697, 7.596], [-2.146, 9.195, 7.602], [-0.001, 4.648, 7.638], [-4.324, 4.623, 7.644], [-6.525, 7.576, 9.622], [-2.161, 1.607, 9.716], [4.291, 6.131, 9.742], [-2.175, 7.703, 9.811], [0.02, 6.192, 9.844], [-4.327, 6.121, 9.876], [-2.137, 3.476, 11.584], [2.061, 2.957, 11.725], [-4.402, 10.578, 11.94], [-2.008, 9.242, 11.992], [0.133, 4.712, 12.114], [-4.332, 4.826, 12.232], [-6.922, 7.067, 13.547], [-2.325, 1.942, 13.695], [-2.007, 7.212, 13.807], [2.955, 5.112, 14.201], [-3.77, 9.244, 14.738], [0.455, 6.034, 14.803], [-4.393, 6.032, 15.101], [0.027, 2.968, 15.204], [-1.81, 4.973, 15.571], [-5.98, 8.203, 15.649], [-1.448, 10.068, 15.819], [2.925, 7.037, 15.998], [-7.551, 6.088, 16.347], [-3.259, 3.001, 16.387], [-1.625, 7.585, 16.829], [2.732, 4.522, 16.866], [-3.362, 9.764, 17.308], [0.932, 6.692, 17.325], [-3.117, 5.545, 17.521], [1.229, 2.468, 17.565], [-0.473, 4.585, 17.976], [-4.787, 7.651, 18.0], [-1.049, 1.511, 18.566], [-5.375, 4.567, 18.509], [-2.743, 3.612, 18.954], [-7.07, 6.666, 18.946], [1.884, 5.532, 19.24], [-2.447, 8.603, 19.23], [0.091, 7.712, 19.667], [-4.239, 10.774, 19.674], [1.716, 3.064, 20.175], [-2.63, 6.135, 20.159], [-0.078, 5.233, 20.601], [-4.407, 8.304, 20.615], [0.224, 1.038, 20.903], [-4.125, 4.116, 20.889], [-1.48, 3.143, 21.322], [-5.815, 6.213, 21.324], [2.276, 6.193, 21.822], [-2.062, 9.262, 21.832], [0.568, 8.3, 22.244], [-3.753, 11.355, 22.271], [0.875, 4.104, 22.554], [-3.462, 7.17, 22.559], [-0.915, 6.274, 22.979], [-5.247, 9.331, 23.004], [0.702, 1.623, 23.488], [-3.635, 4.695, 23.484], [-1.082, 3.809, 23.914], [-5.424, 6.856, 23.928], [3.527, 5.722, 24.194], [-0.807, 8.804, 24.206], [1.846, 7.836, 24.561], [-2.51, 10.9, 24.648], [1.263, 4.75, 25.18], [-3.078, 7.819, 25.192]]}, "structure_relaxed_in_r2scan": {"lattice_angstrom": [[4.336, 6.132, 0.0], [-8.672, 6.132, 0.0], [-1.821, 3.363, 42.999]], "species": ["Si", "Si", "Si", "Si", "Hf", "Hf", "Hf", "Hf", "Si", "Ga", "Si", "Si", "Hf", "Hf", "Hf", "Hf", "Ga", "Sb", "Ga", "Sb", "Ga", "Sb", "Sb", "Ga", "Sb", "Ga", "Sb", "Ga", "Sb", "Ga", "Sb", "Ga", "Ga", "Sb", "Ga", "Sb", "Sb", "Ga", "Sb", "Sb", "Sb", "Ga", "Ga", "Ga", "Sb", "Sb", "Sb", "Ga", "Ga", "Ga", "Sb", "Sb", "Sb", "Ga", "Ga", "Ga", "Sb", "Sb", "Sb", "Ga", "Ga", "Ga", "Sb", "Sb", "Sb", "Ga", "Ga", "Ga", "Sb", "Sb", "Sb", "Ga", "Ga", "Ga", "Ga", "Ga", "Sb", "Ga", "Sb", "Sb", "Sb", "Sb", "Ga", "Sb", "Ga", "Ga", "Ga", "Ga", "Sb", "Ga", "Sb", "Sb", "Sb", "Sb", "Sb", "Ga", "Hf", "Hf", "Hf", "Hf", "Si", "Si", "Si", "Si", "Hf", "Hf", "Hf", "Hf", "Si", "Si", "Si", "Si", "Hf", "Hf", "Hf", "Hf", "Si", "Si", "Si", "Si", "Hf", "Hf", "Hf", "Hf", "Si", "Si", "Si", "Si", "Hf", "Hf", "Hf", "Hf", "Si", "Si", "Si", "Si", "Hf", "Hf", "Hf", "Hf", "Si", "Si", "Si", "Si", "Hf", "Hf", "Hf", "Hf"], "cartesian_positions_angstrom": [[1.385, 3.445, -17.382], [-2.99, 6.501, -17.336], [-7.024, 5.366, -17.109], [-2.746, 2.3, -17.096], [-4.508, 4.489, -16.696], [-0.13, 1.41, -16.711], [-2.946, 9.031, -16.231], [1.482, 5.966, -16.187], [-4.677, 11.08, -15.846], [-0.388, 8.17, -15.526], [0.008, 3.912, -15.437], [-4.396, 6.996, -15.357], [-6.14, 9.086, -14.901], [-1.805, 5.995, -14.921], [-2.174, 2.856, -14.542], [-6.734, 5.954, -14.472], [3.375, 6.496, -14.149], [-4.217, 4.601, -13.732], [0.611, 6.666, -13.486], [-3.525, 9.601, -13.382], [-0.08, 4.282, -12.927], [-6.59, 7.944, -12.127], [-2.063, 7.623, -11.94], [-8.545, 6.121, -11.923], [-1.997, 1.821, -11.816], [-4.396, 6.42, -11.64], [-0.052, 4.752, -9.978], [2.047, 3.159, -9.743], [-4.349, 10.709, -9.774], [-2.18, 9.154, -9.72], [-4.406, 4.624, -9.682], [-2.157, 3.226, -9.564], [0.005, 6.089, -7.642], [-6.525, 7.695, -7.612], [-4.336, 12.262, -7.599], [-2.162, 7.637, -7.56], [2.154, 7.651, -7.556], [-4.368, 6.166, -7.547], [-4.336, 4.599, -5.42], [-4.336, 10.731, -5.42], [0.0, 4.599, -5.42], [-2.168, 9.198, -5.42], [-6.504, 9.198, -5.42], [-2.168, 3.066, -5.42], [-2.168, 7.665, -3.252], [-6.504, 7.665, -3.252], [-2.168, 1.533, -3.252], [-4.336, 6.132, -3.252], [-4.336, 12.264, -3.252], [0.0, 6.132, -3.252], [-4.336, 4.599, -1.084], [-4.336, 10.731, -1.084], [0.0, 4.599, -1.084], [-2.168, 9.198, -1.084], [-6.504, 9.198, -1.084], [-2.168, 3.066, -1.084], [-2.168, 7.665, 1.084], [-6.504, 7.665, 1.084], [-2.168, 1.533, 1.084], [-4.336, 6.132, 1.084], [4.336, 6.132, 1.084], [0.0, 6.132, 1.084], [-4.336, 4.599, 3.252], [-4.336, 10.731, 3.252], [0.0, 4.599, 3.252], [-2.168, 9.198, 3.252], [-6.504, 9.198, 3.252], [-2.168, 3.066, 3.252], [-2.168, 7.665, 5.42], [-6.504, 7.665, 5.42], [-2.168, 1.533, 5.42], [-4.336, 6.132, 5.42], [4.336, 6.132, 5.42], [0.0, 6.132, 5.42], [-2.153, 3.108, 7.534], [2.122, 3.076, 7.545], [-4.357, 10.692, 7.59], [-2.147, 9.188, 7.613], [0.001, 4.66, 7.634], [-4.326, 4.627, 7.642], [-6.53, 7.552, 9.608], [-2.154, 1.625, 9.708], [4.273, 6.116, 9.738], [-2.171, 7.712, 9.831], [0.036, 6.211, 9.834], [-4.319, 6.115, 9.883], [-2.128, 3.529, 11.546], [2.003, 2.929, 11.703], [-4.458, 10.54, 11.903], [-2.034, 9.262, 12.012], [0.145, 4.752, 12.077], [-4.348, 4.84, 12.233], [-6.982, 7.048, 13.532], [-2.286, 2.006, 13.695], [-1.996, 7.211, 13.802], [2.957, 5.159, 14.178], [-3.733, 9.283, 14.697], [0.475, 6.102, 14.784], [-4.352, 6.051, 15.099], [0.087, 2.975, 15.188], [-1.791, 4.992, 15.532], [-5.918, 8.211, 15.6], [-1.413, 10.074, 15.798], [2.954, 7.054, 15.982], [-7.504, 6.116, 16.333], [-3.235, 3.021, 16.393], [-1.592, 7.6, 16.817], [2.76, 4.543, 16.842], [-3.344, 9.787, 17.288], [0.948, 6.704, 17.304], [-3.091, 5.567, 17.514], [1.25, 2.497, 17.546], [-0.467, 4.598, 17.979], [-4.775, 7.67, 18.002], [-1.026, 1.52, 18.552], [-5.353, 4.584, 18.491], [-2.736, 3.622, 18.957], [-7.053, 6.66, 18.931], [1.898, 5.542, 19.224], [-2.429, 8.617, 19.22], [0.108, 7.705, 19.662], [-4.224, 10.771, 19.676], [1.711, 3.072, 20.157], [-2.629, 6.145, 20.151], [-0.089, 5.232, 20.599], [-4.42, 8.305, 20.614], [0.218, 1.042, 20.904], [-4.133, 4.121, 20.892], [-1.494, 3.141, 21.326], [-5.835, 6.212, 21.333], [2.279, 6.168, 21.821], [-2.064, 9.243, 21.825], [0.558, 8.278, 22.257], [-3.76, 11.328, 22.28], [0.867, 4.075, 22.559], [-3.472, 7.142, 22.559], [-0.932, 6.234, 22.998], [-5.258, 9.295, 23.019], [0.669, 1.595, 23.508], [-3.665, 4.671, 23.511], [-1.111, 3.763, 23.924], [-5.458, 6.821, 23.957], [3.49, 5.688, 24.209], [-0.84, 8.769, 24.217], [1.804, 7.8, 24.593], [-2.555, 10.864, 24.666], [1.238, 4.692, 25.186], [-3.101, 7.766, 25.184]]}}], "notes_on_the_results": {"notes": ["the search could add or remove atoms at the chemical potentials given, as if from a reservoir, and the interface energy includes what that gained; had the two crystals been their only source, with pure elements left over, the same cells would give 1.64 J/m², or less if those elements reacted in turn", "the calculated gap is 0.2 to 0.4 eV narrower than the measured one"]}, "run_times": ["structure search with the learned potential PET-MAD, 3 runs (113 to 148 atoms): 575 to 1,541 s each on 16 vCPUs (AMD EPYC).", "r²SCAN relaxation in our DFT code, 2 runs (138 to 148 atoms): 240 to 448 s each on 16 vCPUs (AMD EPYC, Intel Xeon).", "r²SCAN single point in our DFT code (138 atoms): 448 s on 60 vCPUs (AMD EPYC).", "r²SCAN single point in our DFT code (148 atoms): 212 s on 60 vCPUs (Intel Xeon)."]}